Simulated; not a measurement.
{"formula": "GaV3O9", "space_group": "C2/c", "property": "band gap under pressure", "method": {"name": "r²SCAN, from cells of slightly less and more volume with the shape and atoms relaxed, at 0 K", "program": "dft", "known_error": "In our tests of r²SCAN on nine mostly stiff crystals without moments, the gap's dE/d ln V was on average 1.0 eV from the measured one and its dE/dP 7 meV per GPa, though a soft crystal's error per GPa can be many times that."}, "notes": ["The remaining notes are on the crystal's structure and ground state.", "In our tests on thirteen oxides of pentavalent V, the gap in r²SCAN was from 13% narrower than the measured one to 30% wider, and more often wider."], "caution": "Some of these results are doubtful; see the notes after them.", "values": {"gap_slope_with_pressure_meV_per_GPa": -4.5, "gap_slope_with_log_volume_eV": 0.19, "least_direct_gap_slope_with_log_volume_eV": -0.13, "hydrostatic_bulk_modulus_GPa": 42.6}, "structure": {"cell": {"a": 13.937, "b": 6.938, "c": 9.948, "beta": 125.86}, "sites": [["Ga", "4c", 0.25, 0.25, 0], ["V", "4e", 0, 0.4815, 0.25], ["V", "8f", 0.1228, 0.1033, 0.1814], ["O", "4a", 0, 0, 0], ["O", "8f", 0.0732, 0.3318, 0.1949], ["O", "8f", 0.1007, 0.3823, 0.9082], ["O", "8f", 0.1645, 0.0321, 0.8443], ["O", "8f", 0.2334, 0.1286, 0.1637]], "relaxed_in": "r²SCAN", "starting_structure": "a calculated one from the Alexandria database"}, "ground_state": {"method": "r²SCAN", "program": "dft", "energy_above_hull_meV_per_atom": 4, "band_gap_eV": 2.81, "magnetic_order": "none"}, "notes_on_the_results": {"notes": ["With 2% less and more volume (steps of 0.02 in ln V), and the shape and atoms relaxed, the pressure changes by +0.86 and −0.85 GPa, which is a bulk modulus of 42.6 GPa. Each 1% of volume changes a by 0.42%, b by 0.14% and c by 0.44%, and the angles too.", "The r²SCAN gap changes by −5 meV when squeezed and by +3 meV when stretched, so dE/d ln V is 0.19 eV and dE/dP is −4.5 meV per GPa.", "The least direct gap changes by +1 meV when squeezed and by −4 meV when stretched, so its dE/d ln V is −0.13 eV and its dE/dP is 3.1 meV per GPa. The two sides differ, so that slope is rough.", "A slope of under 1 eV in the volume is within the method's error, so even its sign is unsure."]}, "run_times": {"this_property": ["r²SCAN relaxation in a fixed cell, 7 runs (26 atoms, 108 k-points): from 25 s (2 steps) to 58 s (4 steps) on 16 vCPUs (AMD EPYC), summing to 4.4 min.", "r²SCAN single point with band energies, 3 runs (26 atoms, 30 k-points): from 9 s (bands at 30 k-points) to 12 s (bands at 49 k-points) on 16 vCPUs (AMD EPYC), summing to 32 s.", "Together these used 78 vCPU-minutes."]}}